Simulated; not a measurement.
{"formula": "C8H15Cl3N2O4", "space_group": "P2_1", "property": "Bader charges", "method": {"name": "r²SCAN+rVV10, with Bader's analysis of the density", "program": "our DFT code", "known_error": "In our tests on over 100 crystals, our DFT code's and VASP's mean charges of an element differed by 0.01 e in the median, and by about 0.3 e at most, in perchlorates, where our DFT code's match a calculation with all the electrons."}, "notes": ["Sites are numbered by element in the order of the structure's list, and are given only where an element's atoms differ by 0.05 e or more.", "A Bader charge is not an oxidation state: in a salt it's usually smaller, and in an alloy it also counts how the atoms share the space.", "Our own script averages the atoms' charges, and gives any maximum of the density on a bond between two like atoms of a non-metal or metalloid to those atoms.", "The remaining notes are on the crystal's structure and ground state.", "In a crystal of molecules, the gap in r²SCAN+rVV10 was typically 35 to 45% narrower than by G₀W₀ in our tests."], "structure": {"cell": {"a": 5.613, "b": 8.929, "c": 12.331, "beta": 97.89}, "sites": [["C", "2a", 0.1056, 0, 0.1434], ["C", "2a", 0.1565, 0.8959, 0.6574], ["C", "2a", 0.1839, 0.8935, 0.7822], ["C", "2a", 0.2508, 0.8489, 0.14], ["C", "2a", 0.3573, 0.0078, 0.8388], ["C", "2a", 0.3647, 0.8814, 0.4865], ["C", "2a", 0.387, 0.3718, 0.5515], ["C", "2a", 0.3919, 0.8711, 0.6112], ["H", "2a", 0.0075, 0.9102, 0.8087], ["H", "2a", 0.0255, 0.8096, 0.6269], ["H", "2a", 0.0273, 0.7769, 0.4413], ["H", "2a", 0.0786, 1.0022, 0.6258], ["H", "2a", 0.1026, 0.1822, 0.8135], ["H", "2a", 0.2202, 0.7526, 0.3529], ["H", "2a", 0.2438, 0.7831, 0.813], ["H", "2a", 0.2568, 0.6555, 0.4721], ["H", "2a", 0.2806, 0.9878, 0.4597], ["H", "2a", 0.3079, 0.1901, 0.7286], ["H", "2a", 0.3659, 0.998, 0.9273], ["H", "2a", 0.3868, 0.2376, 0.86], ["H", "2a", 0.4692, 0.762, 0.6371], ["H", "2a", 0.4607, 0.4947, 0.1815], ["H", "2a", 0.4768, 0.4567, 0.3578], ["O", "2a", 0.2087, 0.7473, 0.2051], ["O", "2a", 0.2596, 0.4874, 0.5404], ["O", "2a", 0.3234, 0.2474, 0.5868], ["O", "2a", 0.3937, 0.8463, 0.0722], ["N", "2a", 0.2074, 0.7587, 0.4356], ["N", "2a", 0.282, 0.1636, 0.8078], ["Cl", "2a", 0.0499, 0.509, 0.7406], ["Cl", "2a", 0.1059, 0.5105, 0.9781], ["Cl", "2a", 0.31, 0.1531, 0.1464]], "relaxed_in": "r²SCAN+rVV10", "starting_structure": "a measured one from the Crystallography Open Database"}, "values": {"mean_charges_e": {"C": 0.58, "H": 0.22, "O": -1.27, "N": -1.17, "Cl": -0.18}, "charges_of_unlike_sites_e": {"C1": 0.35, "C2": 0.02, "C3": 0.02, "C4": 1.87, "C5": 0.28, "C6": 0.29, "C7": 1.75, "C8": 0.02, "H1": 0.01, "H2": 0.01, "H3": 0.49, "H4": 0.01, "H5": 0.49, "H6": 0.5, "H7": 0.03, "H8": 0.53, "H9": 0.08, "H10": 0.5, "H11": 0.1, "H12": 0.52, "H13": 0.03, "H14": 0.04, "H15": 0.02}, "mean_basin_volumes_Å3": {"C": 6.9, "H": 4.8, "O": 16.9, "N": 12.6, "Cl": 28.3}}, "ground_state": {"method": "r²SCAN+rVV10", "program": "our DFT code", "energy_above_hull_meV_per_atom": 216, "magnetic_order": "none"}, "run_times": {"this_property": ["Our DFT code, r²SCAN+rVV10 single point with Bader charges (64 atoms, 72 k-points): 42 s on 16 vCPUs (AMD EPYC)."]}}